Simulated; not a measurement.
{"formula": "MoF4", "space_group": "P1", "property": "spontaneous polarisation and its reversal", "method": {"name": "r²SCAN+U+rVV10 (U = 2.7 eV on Mo), by the Berry phase along a path from a relaxed non-polar structure, at 0 K", "program": "The DFT code, with our own scripts for that structure, the path, the branch and the barrier", "known_error": "In our tests on 22 ferroelectric phases, the polarisation at 0 K was typically 28% from the one measured at finite temperature and usually too high, by half or more in all five with barriers under 5 meV per atom. At worst it was 6.6 times the measured one in SrBi₂Ta₂O₉ and 3.5 times in Sn₂P₂S₆, or 1.9 and 2.3 times other published values, which we took up only after seeing those misses. No measurement tests the barrier or the field."}, "notes": ["The polarisation is the change from the reference, a non-polar structure halfway to the reversed crystal, on the one branch that the Berry phase follows over 10 points of a path from there to the crystal, which are interpolated and not relaxed. It is the charge that this route carries, and one that moves other atoms, or turns whole molecules, can give another size or the opposite sign.", "The components add as vectors along the cell's oblique axes, and so aren't projections.", "The shifts of the crystal's sites run from the reference to the crystal, and are measured from the mean of the F atoms.", "References were sought only in the cell of the crystal's magnetic order. An antipolar order that needs a larger cell wasn't tried, and could lie far lower, even below the crystal.", "The remaining notes are on the crystal's structure and ground state.", "r²SCAN+U+rVV10 can choose the wrong magnetic order, or give one to a crystal that really has none."], "caution": "Some of these results are doubtful; see the notes after them.", "structure": {"cell": {"a": 4.915, "b": 5.225, "c": 5.574, "alpha": 117.47, "beta": 102.42, "gamma": 90.01}, "sites": [["Mo", "1a", 0, 0, 0], ["Mo", "1a", 0.4451, 0.5024, 0.0048], ["F", "1a", 0.1661, 0.6352, 0.7659], ["F", "1a", 0.1656, 0.136, 0.7656], ["F", "1a", 0.2741, 0.3773, 0.2508], ["F", "1a", 0.287, 0.8777, 0.251], ["F", "1a", 0.6153, 0.3559, 0.7105], ["F", "1a", 0.6915, 0.8492, 0.6977], ["F", "1a", 0.7554, 0.3244, 0.1664], ["F", "1a", 0.7676, 0.8293, 0.1669]], "relaxed_in": "r²SCAN+U+rVV10 (U = 2.7 eV on Mo)", "starting_structure": "a calculated one from the Materials Project"}, "values": {"spontaneous_polarisation_μC_per_cm2": 34.4, "switching_barrier_upper_bound_meV_per_atom": null, "polar_well_depth_upper_bound_meV_per_atom": null, "ideal_switching_field_upper_bound_MV_per_cm": null, "its_components_along_the_axes_μC_per_cm2": {"a": 1.8, "b": -30.9, "c": 6.4}, "quanta_between_branches_μC_per_cm2": {"a": 63.9, "b": 67.9, "c": 72.5}, "shifts_along_the_polarisation_Å": {"Mo1": 0.34, "Mo2": 0.34, "F1": 0.66, "F2": 0.66, "F3": 0.01, "F4": 0.01, "F5": -0.67, "F6": -0.67, "F7": 0.01, "F8": -0.01}, "reference_band_gap_eV": 3.48, "reference_energy_above_the_crystal_meV_per_atom": null, "reference_structure": {"space_group": "Cmmm", "cell": {"a": 3.452, "b": 9.242, "c": 3.443}, "sites": [["Mo", "2a", 0, 0, 0], ["F", "4i", 0, 0.3762, 0], ["F", "4j", 0, 0.1234, 0.5]]}}, "ground_state": {"method": "r²SCAN+U+rVV10", "program": "dft", "energy_above_hull_meV_per_atom": 22, "magnetic_order": "antiferromagnetic"}, "notes_on_the_results": {"notes": ["Those differ slightly, which adds to the error of any difference between the runs, and can by itself fail a check.", "Relaxed with its symmetry held, the reference came out 9.2 meV per atom below the crystal. It is given with its own axes, origin and order of sites.", "The barrier to reversal came out as 69.7 meV per atom, which is the rise out of the reference, since that lies lower. The crystal needs only 60.5 meV per atom, or less, to fall into it, over a hump at 42% of the way. The points between the two are interpolated and not relaxed, and another route could be easier.", "No switching field is given, since the polarisation, as interpolated over 8 even steps, grows only slowly along part of the path, or falls there.", "The path has a gap at every point that was calculated.", "Another reference, in space group C2/m, lies 13.0 meV per atom above the crystal. It gives no polarisation, since the moments change on the way to it.", "With a U this crystal's electrons have several states, which weren't searched again in the reference. That could therefore lie lower, so its energy, the barrier, the well's depth and the field aren't given as values. Where a reference slides back into the crystal, it is relaxed again from a symmetric filling of the orbitals, which can leave it tens of meV per atom too high.", "The reference lies below the crystal, so the crystal is at best metastable.", "The remaining notes are on the crystal's structure and ground state.", "The crystal's relaxation moved far from the starting structure.", "The crystal's structure is within 0.1 Å of space group Cm.", "Another structure of this formula, one built by analogy with a form of CrF₄, in space group C2/c, lies 8 meV per atom below the crystal.", "A U works against bonds between atoms of Mo or W, and favours moments in their place. In this crystal, atoms of Mo or W have moments, and their polyhedra share edges or faces. Not all such neighbours really bond. But if these do, their moments, their couplings and the gap may be false, and a form with shorter bonds may be more stable.", "The gap in r²SCAN+U+rVV10 may be too narrow, but a U on Mo or W can also open a gap in a crystal that is really a metal."]}, "run_times": {"this_property": ["r²SCAN+U+rVV10 relaxation, 12 runs (20 atoms, spin-polarised): from 13 s (40 k-points, 2 steps) to 77 s (40 k-points, 17 steps) on 16 vCPUs (AMD EPYC), summing to 7.0 min.", "r²SCAN+U+rVV10 single point with band energies, 4 runs (20 atoms, spin-polarised): from 43 s (192 k-points, bands at 60 k-points) to 57 s (192 k-points, bands at 172 k-points) on 16 vCPUs (AMD EPYC), summing to 3.1 min.", "r²SCAN+U+rVV10 single point with Berry-phase polarisation, 17 runs (20 atoms, 75 k-points, spin-polarised): 15 to 24 s each on 16 vCPUs (AMD EPYC), summing to 5.3 min.", "r²SCAN+U+rVV10 single point with Berry-phase polarisation, 2 runs (20 atoms, 75 k-points, spin-polarised): 96 s to 1.9 min each on 16 vCPUs (AMD EPYC).", "Together these used 5.0 vCPU-hours."]}}